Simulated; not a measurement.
{"formula": "Sr2CaWO6", "space_group": "P2_1/c", "property": "point defect", "of": {"defect": "La on Sr's site"}, "method": {"name": "r²SCAN supercell at one k-point, searched from several starting structures in PBEsol, corrected for its size, and set against HSE06's band edges", "program": "VASP 6.6.1, with our DFT code for the band edges and the permittivity, and pydefect 0.10.1 for the correction"}, "notes": ["Charges from +1 to −1 were calculated, in a supercell of 80 atoms whose images lie 11.5 Å apart. There, at one mean-value k-point, away from Γ, VASP relaxed ten defect structures with PBEsol, and then, with r²SCAN, the best at each charge that the defect held. A relaxation stops, often at its first step in the second functional, once it is predicted to gain under 4 meV more in the first or 8 meV in the second, and that gain is counted. One that runs out of steps may have up to 50 meV left. The size correction (after Kumagai and Oba) uses a static permittivity of 19 to 21 by axis.", "Only the nearest neighbours are listed, so longer bonds may be left out. In such a compound of W, HSE06's gap may be too wide as well as too narrow, and the levels' depths err with it. The edges' error also passes into the formation energies of charged states, and of those with a shallow or localised carrier.", "The remaining notes are on the crystal's structure and ground state.", "In a wide-gap oxide of Ti, V, Nb, Ta, Mo or W, the gap in r²SCAN is typically 0 to 15% below the measured edge of absorption, by our tests."], "caution": "Some of these results are doubtful; see the notes after them.", "structure": {"cell": {"a": 5.759, "b": 5.876, "c": 10.026, "beta": 125.22}, "sites": [["Sr", "4e", 0.2391, 0.0426, 0.7485], ["Ca", "2a", 0, 0, 0], ["W", "2d", 0.5, 0, 0.5], ["O", "4e", 0.1918, 0.1874, 0.4602], ["O", "4e", 0.2691, 0.7325, 0.4524], ["O", "4e", 0.3557, 0.0271, 0.2733]], "relaxed_in": "r²SCAN", "starting_structure": "a measured one from the Crystallography Open Database"}, "values": {"host_band_gap_eV": 4.63, "stable_charges": [1, 0], "further_charges_may_be_stable": true, "transition_levels": [{"charges": "+1/0", "above_valence_band_eV": 3.87, "below_conduction_band_eV": 0.76, "kind": "electron localised at the defect"}], "formation_energy_with_fermi_level_at_valence_band_top_eV": {"+1": -3.74, "0": 0.13}, "formation_energy_with_fermi_level_in_mid_gap_eV": -1.42, "growth_for_these_energies": {"favours_the_defect": "most", "chemical_potentials_from_elements_at_0_K_eV": {"La": -3.58, "Sr": -2.68}, "in_equilibrium_with": ["elemental W", "solid Ca₃WO₆ from the Materials Project", "solid La₆WO₁₂ from the Materials Project"]}, "unpaired_electrons": {"+1": 0, "0": 1}, "capture_of_a_carrier": {"charge_before": 0, "captures": "hole", "zero_phonon_line_eV": 3.87, "relaxation_energy_eV": 0.92, "mean_phonon_energy_meV": 77, "huang_rhys_factor": 11.9, "classical_barrier_to_nonradiative_capture_eV": 2.35, "emission_peak_if_radiative_eV": 2.94, "emission_width_at_300_K_eV": 0.66}}, "ground_state": {"method": "r²SCAN", "program": "our DFT code", "energy_above_hull_meV_per_atom": 0, "magnetic_order": "none"}, "notes_on_the_results": {"notes": ["Aligned by the mean electrostatic potential, HSE06's valence-band top lies 0.75 eV below r²SCAN's, and its conduction-band bottom 0.39 eV above r²SCAN's, whose gap is 3.49 eV with the supercell's settings. These values leave out spin–orbit coupling, which narrows the ground state's gap by 0.04 eV. Unless it is said below, a deep level stays put while those edges move, so its depth changes by that edge's shift.", "At the level (+1/0) the electron is localised on a single W (one with 6 O neighbours). Its energy is taken from the orbital that it fills, in the distorted cell with that orbital empty, since r²SCAN would spread it out, and moves with the conduction-band bottom from r²SCAN to HSE06. It isn't known whether the defect can turn negative, since no starting structure put a second electron into the first one's distortion.", "At a charge of +1, it has 8 O at 2.41 to 2.85 Å, where Sr had 8 O at 2.50 to 2.91 Å. At a charge of 0 the defect has the localised electron. 72% of its orbital is on one W, with 6% on one O nearby. The W's 6 bonds to O, of 1.90 to 1.97 Å, lengthen by between 0.00 and 0.08 Å.", "At a charge of 0 the defect can capture a hole from the valence-band top, which frees 3.87 eV. The atoms then move, by 2.5 amu^½ Å in mass-weighted distance, and give 0.92 eV to phonons, so the emission peaks at 2.94 eV. Of that relaxation, 0.37 eV is the correction for the cell's size, mostly for the ions' polarisation beyond it. The motion and its forces are only those within the cell. By the forces that set off that motion, the phonons' mean energy is 77 meV, and so the Huang–Rhys factor is 12. That makes the band 0.63 eV wide at half its height in the cold, and 0.66 eV at 300 K. The two states' parabolas cross 2.4 eV up, which is the classical barrier to capture without light. Any error in HSE06's gap passes into these energies. Stiff modes rule the phonons' mean energy, so the Huang–Rhys factor is a lower bound. The hole is taken from its band's edge, though by this method it first traps itself in this crystal, by 0.88 eV, which would lower the zero-phonon line by as much. In our tests in GaN, this method's emission peaks were 0.15 to 0.9 eV too low.", "Where La has a partly filled d or f shell, its levels are less sure, since r²SCAN misplaces such a shell. At a charge of −1 the extra electrons spread widely from each of the search's usual starting structures that settled in PBEsol, whose conduction band lies too low. So four distorted starting structures were relaxed again at a k-point where that band lies 0.11 eV higher. None gave a settled structure with those electrons localised in the gap. A DX centre isn't ruled out.", "By this method an electron also traps itself in the perfect crystal, by 0.39 eV, so no more than the rest of its depth binds it to the defect.", "O₂ is taken as no richer than at 1000 K and 1 bar, and all else is at 0 K. With the Fermi level less than 3.74 eV above the valence-band top its energy is below zero, so it would form until it had pushed the Fermi level back."], "on_the_method": {"known_error": "Twenty donors' levels were 0.15 eV from measured ones on average, but the seven deeper than 0.1 eV were 0.4 off and the worst 1.4; formation energies were 0.5 eV off for Schottky and Frenkel pairs, nearly all in halides, and a like calculation of neutral oxygen vacancies was 0.8 eV off."}}, "run_times": {"this_property": ["Our DFT code, r²SCAN single point (20 atoms, 36 k-points): 10 s on 4 vCPUs (Intel Xeon).", "Our DFT code, HSE06 single point with band energies (20 atoms, 24 k-points, bands at 5 k-points): 2.0 min on 16 vCPUs (AMD EPYC).", "Our DFT code, r²SCAN single point with band energies (20 atoms, 64 k-points, bands at 4 k-points): 17 s on 4 vCPUs (AMD EPYC).", "Our DFT code, r²SCAN DFPT Γ-point phonons, permittivity and Born charges with their ground state (20 atoms, 36 k-points, further k-points of its own for the field's response): 57 s on 16 vCPUs (AMD EPYC).", "pydefect, finite-size charge corrections, 17 runs: 2 to 3 s each on 4 vCPUs (AMD EPYC), summing to 46 s.", "Its runs, timed or not, include those on the perfect crystal, and any on an element, but not those behind its hull of competing phases."]}}